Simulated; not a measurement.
{"formula": "Cs3NaAg2F9", "space_group": "P-3m1", "property": "orbital make-up of the electronic states", "method": {"name": "r²SCAN, with Löwdin's projections of the states", "program": "our DFT code", "known_error": "In our tests on 61 crystals, our DFT code and VASP agreed within 0.05 eV on a centre and 1 point on a share nine times in ten, but another choice of orbitals often changes a share by 10 to 60% of itself, and typically moves a centre by 0.1 eV, or by 0.3 for an early metal's d and 0.7 for a metal's p."}, "notes": ["Our DFT code projects the states on free atoms' orbitals, made orthogonal by Löwdin's method, and our own script averages over energy, so counts and shares are approximate.", "A shell's centre is the mean energy of the middle 80% of its filled states, over all its element's atoms, and its marks are the means around their 10% and 90% points. Its count includes its share of the bonds, so a formally empty shell has one too.", "What a shell has below the lowest energy that is counted, as in the 2s bands of N, O and F, is left out, so its count can be short.", "Energies are from the valence-band top, and states are counted down to −12 eV, or −17 for Cs 5p. A shell may have gaps between its marks, so its centre is a mean and needn't be a level. Weight in a distant band can pull a mark far out, and the centre too.", "The shares of the highest filled and the lowest empty state are means over any states that are degenerate with them. Those within 0.3 eV can differ, since a flatter band nearby can outweigh that state.", "The rest of the states lies in shells that aren't named, such as most elements' outer s, or in no orbital, as between the atoms. Most metals' empty p shells aren't projected on, so their neighbours' counts and shares take in part of that weight.", "The empty d shell of Cs isn't projected on, so the other atoms' shares take in part of that weight.", "These states are calculated without spin–orbit coupling, which would split Cs 5p.", "The remaining notes are on the crystal's structure and ground state.", "r²SCAN can choose the wrong magnetic order, or give one to a crystal that really has none."], "caution": "The crystal's structure or ground state is in some doubt; see the notes after the results.", "structure": {"cell": {"a": 6.242, "c": 7.651}, "sites": [["Cs", "1a", 0, 0, 0], ["Cs", "2d", "1/3", "2/3", 0.3447], ["Na", "1b", 0, 0, 0.5], ["Ag", "2d", "1/3", "2/3", 0.8397], ["F", "3e", 0.5, 0, 0], ["F", "6i", 0.1725, 0.8275, 0.6806]], "relaxed_in": "r²SCAN", "starting_structure": "a calculated one from the Alexandria database"}, "values": {"filled_shells": {"Cs 5p": {"electrons_per_atom": 5.9, "centre_eV": -5.55, "lower_mark_eV": -6.0, "upper_mark_eV": -3.7}, "Ag 4d": {"electrons_per_atom": 9.1, "centre_eV": -3.28, "lower_mark_eV": -5.5, "upper_mark_eV": -1.0}, "F 2p": {"electrons_per_atom": 5.7, "centre_eV": -2.6, "lower_mark_eV": -5.0, "upper_mark_eV": -1.3}}, "shares_within_0.3_eV_of_the_valence_band_top_percent": {"F 2p": 50, "Ag 4d": 47, "the rest": 3}, "shares_within_0.3_eV_of_the_conduction_band_bottom_percent": {"Ag 4d": 50, "F 2p": 47, "the rest": 3}, "shares_of_the_highest_filled_state_percent": {"F 2p": 51, "Ag 4d": 46, "the rest": 3}, "shares_of_the_lowest_empty_state_percent": {"Ag 4d": 53, "F 2p": 42, "the rest": 5}}, "ground_state": {"method": "r²SCAN", "program": "our DFT code", "energy_above_hull_meV_per_atom": 16, "magnetic_order": "antiferromagnetic"}, "notes_on_the_results": {"notes": ["The highest energy at which Cs 5p holds most of the states is −5.29 eV, with no empty range between that and the next filled states.", "The remaining notes are on the crystal's structure and ground state.", "In its magnetic order, a distortion strains the crystal by up to 1.6% and shifts atoms by up to 0.06 Å, which is averaged out in the structure that is given.", "Without a U, the gap in r²SCAN of a compound with moments on an open d shell can be several times too narrow."]}, "run_times": {"this_property": ["Our DFT code, r²SCAN single point with density of states (30 atoms, 6×6×6 k-mesh, 11×11×11 k-mesh for the density of states, spin-polarised): 13 min on 16 vCPUs (Intel Xeon)."]}}